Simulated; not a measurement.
{"reaction": "Ti(NMe2)3(NEt2) → Ti(NMe2)2(NEt2) + NMe2", "what": "Loss of NMe2 from (diethylamido)tris(dimethylamido)titanium as a radical, in the gas", "ligands": {"NMe2": "dimethylamido", "NEt2": "diethylamido"}, "about": "Each species is calculated as one uncharged molecule in vacuum, in its lowest form found, whatever its form in a real solid, liquid or vapour. Molecules are chosen to fill series, and some have never been made.", "series": ["Loss of NMe2 from M(NMe2)3(NEt2) as a radical, in the gas", "Loss of X from Ti(NEt2)X3 as a radical, in the gas", "Loss of NMe2 from Ti(NMe2)3Z as a radical, in the gas"], "method": {"program": "The DFT code, in Gaussian basis sets, with all electrons and scalar relativity (X2C).", "structures": "Shapes, conformers and spins were searched with the learned potential OrbMol-v2. The lowest few of each spin were then relaxed in PBE0-D3(BJ), which also gave the harmonic vibrations. That used x2c-TZVPPall on C and H, and the energies' basis on other atoms.", "energies": "Single points on those structures, each with a search for lower electronic states, in x2c-TZVPPall (quadruple zeta from K on) with added diffuse functions, and with no counterpoise correction. Open shells are unrestricted, and so is a singlet where that lowers it. Each species has the spin that is lowest in ωB97M-V, which is the main method. ωB97M(2) is a double hybrid. Its second-order term can fail badly for a partly filled d shell, above all in the first row.", "CCSD(T)": "On restricted Hartree–Fock orbitals, in x2c-TZVPPall, plus MP2's change on going to x2c-QZVPPall with added diffuse functions. Hf to Hg instead have cc-pwCVTZ-PP and cc-pwCVQZ-PP, with core potentials. The valence is correlated, with any shells just under it, and the rest is frozen. It isn't extrapolated to a complete basis.", "thermal_terms": "An ideal gas at 1 bar, of rigid rotors with PBE0-D3(BJ)'s unscaled harmonic vibrations. The entropy of modes under about 100 cm⁻¹ is damped by Grimme's formula. Only one conformer counts, so entropies and free energies of floppy molecules are rough. All the methods share these terms, and the spin–orbit shift.", "charges_and_bond_orders": "Intrinsic charges and spin populations come from the DFT code's own form of intrinsic atomic orbitals, and bond orders are Wiberg–Mayer indices in similar orbitals.", "spin_orbit_coupling": "Only degenerate radicals' first-order lowering is counted, from their PBE0 orbitals, or for a free atom from the DFT code's built-in PBE atom."}, "check_against_measurements": "This reaction counts as unchecked, as the check had too few cases like it. On 30 measured transition metals' bond enthalpies (nearly all to F, Cl or methyl, and none of them to Zr or Hf), ωB97M-V is off by a mean of 18 kJ/mol (4.8%), and passes the marks that were set beforehand.", "check_of_the_search": "Of 139 random reactions that were searched again, with 2.5 times the effort and other random starts, 0 of 263 species and 2 of 32 saddles came out over 4 kJ/mol lower. The largest fall in a barrier was 41 kJ/mol (13%). The reaction enthalpies moved by a mean of 0.1 kJ/mol (0.04%). That leaves out 1 whose repeat hadn't ended.", "doubts": ["Some of these results are doubtful; see the notes after them."], "products_less_reactants": {"enthalpy_at_298_K_kJ_per_mol": {"ωB97M-V": 317.1, "PBE0-D3(BJ)": 316.4, "r²SCAN-D4": 323.3, "ωB97M(2)": 342.8, "CCSD(T)": 350.7}, "agreement": "The 5 values agree on its sign. They span 34 kJ/mol, or 11% of ωB97M-V's.", "its_parts_kJ_per_mol": {"ωB97M-V electronic energy": 327.6, "spin–orbit shift": 0.0, "PBE0-D3(BJ) zero-point energy": -12.0, "heating to 298 K": 1.5}, "PBE0-D3(BJ)_entropy_at_298_K_J_per_mol_K": 188, "ωB97M-V_Gibbs_energy_at_1_bar_kJ_per_mol": {"298 K": 261, "500 K": 222, "700 K": 183}, "D3(BJ)_dispersion's_part_of_PBE0's_value_kJ_per_mol": 26.9}, "the_broken_bond_in_PBE0-D3(BJ)": {"ligand": "NMe2", "distances_Å": {"Ti–N": 1.907}, "bond_order": 0.94, "relaxed_force_constant_N_per_m": 294, "ligand's_intrinsic_charge_e": -0.34, "ligand's_Bader_charge_e": -0.54, "electronic_energy_to_part_the_unrelaxed_fragments_kJ_per_mol": 358, "their_relaxation_afterwards_kJ_per_mol": {"the rest": -30, "the ligand": -1}}, "ceilings_on_the_rate": {"method": "A rough ceiling, as no path was searched: the equilibrium constant, times the rate at which the two products would rejoin if every collision of hard spheres 5 Å across did so, and at most kT/h. A barrier to rejoining, a change of spin or the need to line up makes the real rate lower, perhaps by powers of ten. It's the forward rate alone, in the high-pressure limit, so a small molecule at a reactor's pressure can be far slower, and a surface far faster. The rates aren't checked against measurements, and an error of 10 kJ/mol changes one 8-fold at 300 °C. The methods share their entropies, whose error can be tenfold too, and isn't in the spread.", "200 °C": {"log10_of_the_rate_per_s": {"ωB97M-V": -15.2, "PBE0-D3(BJ)": -15.2, "r²SCAN-D4": -15.9, "ωB97M(2)": -18.1, "CCSD(T)": -19.0}, "spread_across_methods_in_powers_of_ten": 3.8, "in_ωB97M-V": {"set_by": "the products' parting", "ΔH_kJ_per_mol": 315, "log10_of_the_prefactor_of_exp(−ΔH/RT)_per_s": 19.6}}, "300 °C": {"log10_of_the_rate_per_s": {"ωB97M-V": -9.2, "PBE0-D3(BJ)": -9.1, "r²SCAN-D4": -9.7, "ωB97M(2)": -11.5, "CCSD(T)": -12.2}, "spread_across_methods_in_powers_of_ten": 3.1, "in_ωB97M-V": {"set_by": "the products' parting", "ΔH_kJ_per_mol": 314, "log10_of_the_prefactor_of_exp(−ΔH/RT)_per_s": 19.5}}, "400 °C": {"log10_of_the_rate_per_s": {"ωB97M-V": -4.9, "PBE0-D3(BJ)": -4.8, "r²SCAN-D4": -5.4, "ωB97M(2)": -6.9, "CCSD(T)": -7.5}, "spread_across_methods_in_powers_of_ten": 2.7, "in_ωB97M-V": {"set_by": "the products' parting", "ΔH_kJ_per_mol": 313, "log10_of_the_prefactor_of_exp(−ΔH/RT)_per_s": 19.4}}}, "species": [{"species": "Ti(NMe2)3(NEt2)", "name": "(diethylamido)tris(dimethylamido)titanium", "formula": "C10H28N4Ti", "spin": "singlet", "starts_relaxed": {"by the learned potential": 52, "by DFT, until clearly higher": 2}, "in_PBE0-D3(BJ)": {"bonds_to_the_centre": [{"ligand": "NMe2", "count": 3, "distances_Å": {"Ti–N": 1.903}, "bond_order": 0.95, "relaxed_force_constant_N_per_m": 300, "ligand's_intrinsic_charge_e": -0.33}, {"ligand": "NEt2", "count": 1, "distances_Å": {"Ti–N": 1.9}, "bond_order": 0.96, "relaxed_force_constant_N_per_m": 300, "ligand's_intrinsic_charge_e": -0.32}], "angles_degrees": {"N–Ti–N": [109, 110, 111]}, "centre's_charge_e": {"intrinsic": 1.32, "Bader": 2.12}, "dipole_moment_D": 0.16, "highest_filled_level_eV": -5.74, "orbital_gap_eV": 5.29, "zero_point_energy_kJ_per_mol": 1005.7, "entropy_at_298_K_J_per_mol_K": 667, "strongest_harmonic_infrared_bands_[cm⁻¹,km/mol]": [[599, 180], [993, 399], [1292, 164], [2963, 684], [2995, 350]], "atoms_Å": "Ti 0.000 0.000 0.000; C -0.024 -2.657 -1.115; N -0.693 -1.381 -1.111; C -1.804 -1.337 -2.021; H -0.693 -3.469 -0.794; H 0.833 -2.649 -0.437; H 0.348 -2.919 -2.117; H -1.488 -1.533 -3.057; H -2.281 -0.356 -1.999; H -2.565 -2.091 -1.770; C -0.124 2.772 -1.187; N -0.762 1.667 -0.526; C -2.142 1.932 -0.214; H -0.143 3.681 -0.567; H -0.623 3.020 -2.135; H 0.919 2.541 -1.405; H -2.595 1.082 0.303; H -2.253 2.814 0.436; H -2.734 2.123 -1.122; C 2.914 0.065 0.826; N 1.893 0.070 -0.184; C 2.434 0.054 -1.519; H 3.559 -0.824 0.746; H 2.471 0.065 1.823; H 3.570 0.944 0.746; H 1.633 0.027 -2.264; H 3.044 0.947 -1.722; H 3.074 -0.824 -1.690; C -1.368 1.168 3.516; C -0.149 0.652 2.764; N -0.427 -0.401 1.808; C -0.919 -1.645 2.354; C 0.106 -2.401 3.189; H -1.089 1.997 4.170; H -2.128 1.522 2.818; H -1.816 0.394 4.141; H 0.304 1.491 2.221; H 0.612 0.331 3.490; H -1.822 -1.476 2.958; H -1.233 -2.273 1.518; H 1.001 -2.607 2.598; H 0.409 -1.835 4.072; H -0.307 -3.351 3.534"}}, {"species": "Ti(NMe2)2(NEt2)", "name": "(diethylamido)bis(dimethylamido)titanium", "formula": "C8H22N3Ti", "spin": "doublet", "⟨S²⟩_in_ωB97M-V": 0.754, "starts_relaxed": {"by the learned potential": 40, "by DFT, until clearly higher": 2}, "in_PBE0-D3(BJ)": {"bonds_to_the_centre": [{"ligand": "NMe2", "count": 2, "distances_Å": {"Ti–N": 1.915}, "bond_order": 0.94, "relaxed_force_constant_N_per_m": 291, "ligand's_intrinsic_charge_e": -0.38}, {"ligand": "NEt2", "count": 1, "distances_Å": {"Ti–N": 1.911}, "bond_order": 0.96, "relaxed_force_constant_N_per_m": 294, "ligand's_intrinsic_charge_e": -0.37}], "angles_degrees": {"N–Ti–N": [120]}, "centre's_charge_e": {"intrinsic": 1.12, "Bader": 1.73}, "centre's_intrinsic_spin_population": 1.11, "dipole_moment_D": 0.26, "highest_filled_level_eV": -4.61, "orbital_gap_eV": 4.01, "zero_point_energy_kJ_per_mol": 790.9, "entropy_at_298_K_J_per_mol_K": 576, "strongest_harmonic_infrared_bands_[cm⁻¹,km/mol]": [[993, 314], [1216, 176], [2965, 524], [2999, 272], [3123, 124]], "atoms_Å": "Ti 0.000 0.000 0.000; C 2.685 1.124 0.567; N 1.257 1.291 0.647; C 0.892 2.538 1.266; H 2.944 0.157 0.128; H 3.151 1.163 1.562; H 3.157 1.908 -0.045; H 1.304 3.397 0.717; H -0.193 2.663 1.290; H 1.260 2.606 2.301; C -0.117 -2.530 -1.557; N 0.545 -1.274 -1.321; C 1.672 -1.083 -2.197; H -0.948 -2.674 -0.862; H -0.520 -2.597 -2.579; H 0.569 -3.379 -1.422; H 2.140 -0.110 -2.028; H 1.370 -1.118 -3.254; H 2.441 -1.856 -2.052; C -3.472 -1.865 0.671; C -2.873 -0.662 -0.044; N -1.790 -0.017 0.669; C -2.149 0.614 1.922; C -3.090 1.803 1.785; H -2.700 -2.604 0.895; H -3.946 -1.582 1.612; H -4.234 -2.339 0.048; H -2.494 -0.981 -1.021; H -3.671 0.058 -0.270; H -2.589 -0.118 2.613; H -1.227 0.947 2.411; H -4.061 1.506 1.384; H -2.668 2.554 1.113; H -3.264 2.267 2.757"}}, {"species": "NMe2", "name": "dimethylaminyl radical", "formula": "C2H6N", "smiles": "C[N]C", "spin": "doublet", "⟨S²⟩_in_ωB97M-V": 0.754}], "notes_on_the_results": {"doubts": ["ωB97M-V's reaction energy is 34 kJ/mol below CCSD(T)'s 361 (both electronic), so the main value is unsure."]}, "run_times": ["search over shapes, conformers and spins, with the learned potential OrbMol-v2, 3 runs (9 to 43 atoms): 11 to 757 s each on 4 vCPUs (AMD EPYC).", "PBE0-D3(BJ) relaxations and vibrations, in the DFT code, 2 runs (34 to 43 atoms): 1,075 to 1,101 s each on 16 vCPUs (AMD EPYC).", "single points in four functionals, with PBE0's charges and bond orders, in the DFT code, 2 runs (34 to 43 atoms): 467 to 492 s each on 16 vCPUs (AMD EPYC).", "PBE0-D3(BJ) relaxations and vibrations, in the DFT code (9 atoms): 16 s on 4 vCPUs (AMD EPYC).", "single points in four functionals, with PBE0's charges and bond orders, in the DFT code (9 atoms): 31 s on 4 vCPUs (AMD EPYC).", "CCSD(T) in a triple-zeta basis, and MP2 in a quadruple-zeta one, in the DFT code, 2 runs (34 to 43 atoms): 190 to 535 s each on one H200.", "CCSD(T) in a triple-zeta basis, and MP2 in a quadruple-zeta one, in the DFT code (9 atoms): 28 s on 8 vCPUs (AMD EPYC).", "PBE0-D3(BJ) single points of the two unrelaxed fragments, in the DFT code (34 atoms): 41 s on 16 vCPUs (AMD EPYC)."]}